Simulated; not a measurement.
{"formula": "Th4Fe13Sn5", "space_group": "P4/mbm", "property": "relaxed structure and formation energy", "method": {"name": "r²SCAN", "program": "our DFT code", "known_error": "On magnetic metals in our tests, it missed measured formation enthalpies by 0.08 eV per atom and volumes by 2% on average. Its competing phases and elements may have used any of our builds. Put on one zero, their energies agreed within 0.13 meV per atom in nine of ten, but about one magnetic run in fifty ended in another state."}, "notes": ["A learned potential took the relaxation's first steps, and DFT finished it. No distortion of lower symmetry was looked for, except any that an order of spins or orbitals brings, so the crystal may be unstable against one.", "The values with spin–orbit coupling rest on a further run, with no atom moved and the spins started along c. All the others leave it out. In our tests on ThN and ThTe, the coupling raised the formation energy by 0.01 eV per atom in our DFT code, but by 0.06 and 0.03 in VASP.", "The hull is built from a list of measured and predicted phases of these elements, in the same method. Most of those were relaxed by a learned potential and then loosely by DFT, which in a few left the potential's cell as it was.", "In our tests the cohesive energies of 22 transition metals missed by 0.4 eV per atom on average, and a compound carries its elements' errors in proportion.", "In our tests the cohesive energies of Th to Cm missed by up to 1 eV per atom.", "The states at the Fermi level are averaged over about 0.1 eV.", "A label such as Th1 counts that element's sites, in the structure's order.", "Our list of phases has no other structure of this formula, so none was compared.", "r²SCAN puts the magnetic metals Cr, Fe and Co too low in energy beside many of their compounds, so one that has been made can seem unstable, most of all where that element is among its competing phases. In our tests, the formation energies of CoSb, Co₂P, Zr₂Co, HfCo₂, FeGe, FeSi and Cr₃Si lay about 0.1 to 0.2 eV per atom above measured ones, but those of Pt's alloys with Cr or Fe (CrPt₃, FePt, FePt₃ and Fe₃Pt) lay about as far below. r²SCAN puts grey tin, the reference for Sn, about 0.1 eV per atom too far below white tin, the metal (against the real difference in Mehl et al., arXiv:2010.07168). So a metal's formation energy can be about 0.1 eV too high for each Sn atom, as our fit to measured intermetallics also finds, with a wide scatter. That changes its energy above the hull only where elemental Sn is a competing phase.", "Thorium has no stable isotope, so this crystal is radioactive.", "r²SCAN can give a metal moments that are too large, or that the real one lacks, and can choose the wrong order."], "caution": "Some of these results are doubtful; see the notes after them.", "values": {"formation_energy_eV_per_atom": -0.229, "energy_above_hull_meV_per_atom": 27, "cohesive_energy_eV_per_atom": 4.81, "band_gap_eV": 0.0, "states_at_fermi_level_per_eV_per_atom": 0.68, "unenhanced_sommerfeld_coefficient_mJ_per_K2_per_mol_of_atoms": 1.59, "density_g_per_cm3": 9.03, "volume_Å3_per_atom": 18.79, "magnetic_order": "ferromagnetic", "kind_of_order_is_decided_in_this_method": false, "net_moment_μB_per_formula_unit": 33.52, "formation_energy_with_spin_orbit_eV_per_atom": -0.233, "band_gap_with_spin_orbit_eV": 0.0, "states_at_fermi_level_with_spin_orbit_per_eV_per_atom": 0.67, "dimensions_of_bonding": 3, "is_polar": false, "nearest_neighbours_Å": {"Fe–Fe": 2.44, "Fe–Sn": 2.6, "Th–Sn": 3.13, "Th–Fe": 3.2}, "neighbours": {"Th1": "12 Fe (4 at 3.20 and 8 at 3.34 Å) and 5 Sn (4 at 3.38 and 1 at 3.39 Å)", "Th2": "8 Sn (2 at 3.13, 2 at 3.18 and 4 at 3.33 Å) and 1 Th at 3.64 Å", "Fe1": "12 Fe (4 at 2.44, 4 at 2.49 and 4 at 2.55 Å) [icosahedron]", "Fe2": "10 Fe at 2.48 to 2.66 Å and 2 Th at 3.20 Å", "Fe3": "7 Fe at 2.54 to 2.77 Å, 3 Sn (2 at 2.79 and 1 at 3.22 Å) and 2 Th at 3.34 Å [distorted icosahedron]", "Fe4": "9 Fe at 2.44 to 2.65 Å, 1 Sn at 2.60 Å and 2 Th at 3.34 Å [icosahedron]", "Sn1": "6 Th (4 at 3.13 and 2 at 3.39 Å)", "Sn2": "4 Fe (1 at 2.60, 2 at 2.79 and 1 at 3.22 Å) and 5 Th (1 at 3.18, 2 at 3.33 and 2 at 3.38 Å)"}, "shortest_distances_of_other_pairs_Å": {"Sn–Sn": 3.46}, "lowest_mixture_of_other_formulas": [{"formula": "Fe", "share_of_atoms": 0.591}, {"formula": "ThSn", "space_group": "Pbcm", "share_of_atoms": 0.273, "formation_energy_eV_per_atom": -0.648, "structure_is_by_analogy": true}, {"formula": "ThSn2", "space_group": "Cmcm", "share_of_atoms": 0.136, "formation_energy_eV_per_atom": -0.583, "structure_is_from": "the Materials Project"}], "energy_above_that_mixture_meV_per_atom": 27}, "structure": {"cell": {"a": 8.275, "c": 12.076}, "sites": [["Th", "4e", 0, 0, 0.2808], ["Th", "4g", 0.1556, 0.6556, 0], ["Fe", "2c", 0, 0.5, 0.5], ["Fe", "8j", 0.0666, 0.7938, 0.5], ["Fe", "8k", 0.1186, 0.6186, 0.3224], ["Fe", "8k", 0.322, 0.822, 0.3946], ["Sn", "2a", 0, 0, 0], ["Sn", "8k", 0.3522, 0.8522, 0.1814]], "relaxed_in": "r²SCAN", "before_relaxation": {"source": "a calculated one from the Materials Project", "space_group": "P4/mbm", "cell": {"a": 8.235, "c": 12.059}, "sites": [["Th", "4e", 0, 0, 0.2842], ["Th", "4g", 0.1553, 0.6553, 0], ["Fe", "2c", 0, 0.5, 0.5], ["Fe", "8j", 0.0676, 0.7933, 0.5], ["Fe", "8k", 0.1246, 0.6246, 0.3202], ["Fe", "8k", 0.324, 0.824, 0.3936], ["Sn", "2a", 0, 0, 0], ["Sn", "8k", 0.3536, 0.8536, 0.1818]]}}, "notes_on_the_results": {"notes": ["The formation energy is relative to fcc Th, ferromagnetic bcc Fe and grey Sn.", "The relaxed crystal is itself among the listed phases, one from the Materials Project, and the Materials Project or the COD lists a sample in its space group.", "The magnetic order is undecided, since the lowest states are too close to rank with confidence."]}, "run_times": {"relaxation_and_ground_state": ["The learned potential PET-OMat, first guess at the structure, which DFT may not use (44 atoms): 9 s on 4 vCPUs (AMD EPYC).", "Our DFT code, r²SCAN single point, 30 runs: from 13 s (44 atoms, 18 k-points, spin-polarised) to 5.9 min (88 atoms, 64 k-points, spin-polarised) on 16 vCPUs, summing to 65 min.", "Our DFT code, r²SCAN relaxation, 2 runs (44 atoms, 75 k-points, spin-polarised): 49 s (5 steps) and 4.0 min (9 steps) on 16 vCPUs.", "Our DFT code, r²SCAN single point with band energies (44 atoms, 128 k-points, bands at 39 k-points, spin-polarised): 2.9 min on 16 vCPUs (Intel Xeon).", "Our DFT code, r²SCAN single point with density of states (44 atoms, 32 k-points, 256-point k-mesh for the density of states, spin-polarised): 1.7 min on 16 vCPUs (Intel Xeon).", "Our DFT code, r²SCAN+SOC single point with density of states (44 atoms, 32 k-points, 256-point k-mesh for the density of states): 10 min on 16 vCPUs (Intel Xeon).", "Together these used 23 vCPU-hours."]}}